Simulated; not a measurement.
{"molecule": "Si(SH)4", "what": "The cross section and rate for the ionisation of tetrakis(sulfanyl)silane by electrons, with its polarisability, in the gas", "formula": "H4S4Si", "ligands": {"SH": "sulfanyl"}, "about": "Each species is calculated as one molecule in vacuum, in its lowest form found. Molecules are chosen to fill series, and some have never been made.", "series": ["The ions of M(SH)4, in the gas", "The ions of SiX4, in the gas", "The ions of SiH₄₋ₙ(SH)ₙ, in the gas", "The ions of SiMe₄₋ₙ(SH)ₙ, in the gas", "The ions of SiF₄₋ₙ(SH)ₙ, in the gas", "The ions of SiCl₄₋ₙ(SH)ₙ, in the gas", "The ions of Si(SH)ₙ, in the gas"], "method": {"structure": "The lowest form found of the neutral, a singlet, from starts that the learned potential OrbMol-v2 proposed. It was relaxed in ωB97X-D3(BJ), in PySCF.", "cross_section": "The binary-encounter-Bethe (BEB) model of Kim and Rudd (Phys. Rev. A 50, 3954), a formula with no fitted constant, on the binding and kinetic energies of Hartree–Fock orbitals from PySCF 2.15.1. Those are in def2-TZVP. The level with the largest share (95%) of the orbital that ωB97X-D3(BJ)'s ion lacks is moved to ωB97M-V's vertical ionisation energy, as is any that lies above that, and the others keep Hartree–Fock's energies, which are often too deep. The rates depend strongly on those levels, so they're rougher than the peak. It's the total over all the ions that a collision gives, but leaves out excitation followed by autoionisation. Orbitals of like energies are listed together. Atoms beyond Ne have that basis uncontracted, and SBKJC core potentials, after Huo and Kim (Chem. Phys. Lett. 319, 576). Ionisation from those cores is left out.", "on_G₀W₀'s_levels": "The same sum, on ωB97X-D3(BJ)'s orbitals in that basis, with their binding energies from PySCF's G₀W₀ (density-fitted, by analytic continuation), and with no level moved. Each estimates a band of the photoelectron spectrum, without spin–orbit coupling, though beyond about 20 eV a real band often breaks up into satellites. Levels that DFT puts deeper than 40 eV only keep DFT's energies, and are marked so. A level's make-up is Löwdin's, in the free atoms' orbitals.", "dipole_and_polarisability": "ωB97M-V without its VV10 term, in PySCF, with all electrons in x2c-TZVPPall and diffuse functions. The polarisability is the electronic part alone, from the dipole in small static fields."}, "checks_against_measurements": ["On 13 measured peak cross sections of main-group molecules (etchants, CO2 and halides of Si, Ga, Ge and Sn), BEB on Hartree–Fock's levels is off by a mean of 1.54 Å² (20.6%), and it misses the limits that were set beforehand (20% in values, 50% in their differences, and 85% of those with the right sign). Its mean signed error is -9.8%, and its largest is 3.71 Å². Its differences between related molecules are 38% off, and 10 of the 11 that are clearly not zero have the right sign. On those 13, BEB on G₀W₀'s levels is off by 22.7%, and misses the limits too. On 7 more (alcohols, oxides of nitrogen and C2H2), which are too few to judge, the two are off by 12.5% and 20.6%, or 16.1% and 19.5% with a rough value for SiMe4.", "The rates, and the cross sections away from the peak, aren't checked.", "On 240 measured photoelectron bands up to 20 eV, of 50 small closed-shell molecules with no metal (matched in order), G₀W₀ is off by a mean of 0.24 eV (1.6%) and at most 1.0 eV, which passes the limit of 3% that was set beforehand. On 58 measured first bands of closed shells, many with heavy atoms, G₀W₀ is off by a mean of 0.15 eV (1.3%) and at most 0.5 eV, which passes the limit of 3% that was set beforehand. Radicals' aren't checked.", "On 16 measured polarisabilities (of hydrides, halides, three metallocenes and OsO4), ωB97M-V is off by a mean of 0.31 Å³ (3.6%), which passes the limit of 6% that was set beforehand, as do its trends. It had no case like this one, so this counts as unchecked."], "vertical_ionisation_energy_eV": {"ωB97M-V": 9.76, "PBE0-D3(BJ)": 9.34, "r²SCAN-D4": 9.08, "B2GP-PLYP-D3(BJ)": 9.62, "CCSD(T)": 9.81}, "Hartree–Fock_orbitals_[binding_eV,kinetic_eV,electrons]": [[10.4, 19.3, 4, "moved to the ionisation energy"], [11.0, 18.4, 4], [12.5, 19.3, 4], [13.4, 16.4, 2], [14.0, 18.6, 2], [15.4, 18.4, 2], [16.0, 17.4, 4], [18.3, 15.4, 2], [26.5, 12.1, 6], [28.2, 9.1, 2]], "BEB_cross_section_Å²": {"10 eV": 0.0844, "12 eV": 1.12, "15 eV": 3.66, "20 eV": 8.24, "30 eV": 13.9, "50 eV": 17.9, "70 eV": 18.2, "100 eV": 17.0, "200 eV": 12.7, "500 eV": 7.08, "1000 eV": 4.2}, "its_peak": {"eV": 62, "Å²": 18.3}, "BEB_rate_coefficient_for_Maxwellian_electrons_m³_per_s": {"kT = 2 eV": {"value": 6e-16, "with_the_methods'_highest_and_lowest_ionisation_energies": [5.9e-16, 8e-16]}, "kT = 3 eV": {"value": 4.8e-15, "with_the_methods'_highest_and_lowest_ionisation_energies": [4.7e-15, 5.7e-15]}, "kT = 5 eV": {"value": 3e-14, "with_the_methods'_highest_and_lowest_ionisation_energies": [2.9e-14, 3.3e-14]}, "kT = 10 eV": {"value": 1.4e-13, "with_the_methods'_highest_and_lowest_ionisation_energies": [1.4e-13, 1.5e-13]}}, "on_G₀W₀'s_levels": {"G₀W₀_levels_[binding_eV,kinetic_eV,electrons,make-up]": [[9.9, 19.6, 4, "98% S 3p"], [10.5, 18.6, 4, "97% S 3p"], [11.9, 19.4, 4, "79% S 3p"], [12.7, 16.3, 2, "71% S 3p, 21% Si 3p"], [13.3, 18.9, 2, "66% S 3p"], [14.6, 18.3, 2, "60% S 3p, 26% H 1s"], [15.0, 17.3, 4, "55% S 3p, 24% H 1s"], [16.9, 15.3, 2, "48% S 3p, 25% Si 3s"], [22.6, 12.2, 6, "69% S 3s"], [24.1, 9.0, 2, "59% S 3s, 22% Si 3s"]], "BEB_cross_section_Å²": {"10 eV": 0.0305, "12 eV": 1.26, "15 eV": 4.22, "20 eV": 9.3, "30 eV": 15.6, "50 eV": 19.7, "70 eV": 19.9, "100 eV": 18.5, "200 eV": 13.7, "500 eV": 7.58, "1000 eV": 4.48}, "its_peak": {"eV": 60, "Å²": 20.0}, "BEB_rate_coefficient_for_Maxwellian_electrons_m³_per_s": {"kT = 2 eV": 6.8e-16, "kT = 3 eV": 5.4e-15, "kT = 5 eV": 3.3e-14, "kT = 10 eV": 1.6e-13}, "agreement": "Its first level, at 9.91 eV, is 1% above ωB97M-V's vertical ionisation energy. Its peak is 10% above that on Hartree–Fock's levels, and its rate at kT = 3 eV is 14% above theirs."}, "in_ωB97M-V": {"dipole_moment_D": 0.01, "mean_polarisability_Å³": 16.5}, "atoms_in_ωB97X-D3(BJ)_Å": "Si 0.000 0.000 0.000; S -1.660 -1.283 -0.274; H -1.030 -2.362 0.214; S 0.570 0.336 2.010; H -0.567 0.975 2.327; S 1.647 -0.935 -0.945; H 2.525 0.001 -0.556; S -0.556 1.882 -0.792; H -0.934 1.380 -1.977", "run_times": ["ωB97X-D3(BJ) relaxations of a neutral species, with its vibrations, and its single points in four functionals and with spin–orbit coupling, and its ions at that structure, its Hartree–Fock orbitals and its dipole in small fields, in PySCF (9 atoms): 649 s on 4 vCPUs (AMD EPYC).", "ωB97X-D3(BJ) single points of a neutral and its cation, with the neutral's Hartree–Fock orbitals and G0W0 levels, in PySCF (9 atoms): 86 s on 4 vCPUs (AMD EPYC)."]}